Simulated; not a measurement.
{"what": "The least recoil energy that knocks Cl off a surface, as in sputtering and in the ion step of plasma atomic layer etching", "surface": "Si(100)-(2×1), with one Cl on each dimer atom", "kick": "It's given to the Cl atom, 25° from the outward normal, towards one azimuth that was drawn at random from those with no atom straight ahead.", "series": "Other records change the material, its ending, the modifier, its coverage, the kicked atoms or the angle.", "method": "Born–Oppenheimer molecular dynamics in plane-wave PAW DFT, with r²SCAN in VASP, a cutoff of 400 eV and no dipole correction. It has a shifted 2×2 mesh, Gaussian smearing of 0.08 eV, whose free energy it follows, and the PAW files Cl, H and Si.", "search": "The kicked atoms are given one common velocity, and the rest start still, at 0 K. Velocity Verlet moves them on VASP's forces, with no thermostat and a time step that keeps each move under about 0.1 Å. As bonds stretch, the electrons are solved again from spin-polarised starts, and a lower state is taken. A trial near the threshold then goes back to about where that state became the lower. The energy that it still gains is added to the outward motion of the kicked atoms and their ligands. A trial ends once the leading atom has turned back, or has come clear, with whatever it carries, by 2.5 Å more than the covalent radii's sum and at least 4 Å, or by 0.8 Å less once it's over the whole slab and pulled by under 0.2 eV/Å. One that does neither in 1.6 ps or 700 steps, or that nears the slab's next image, counts as not leaving. One that is clear counts as leaving if it has energy to spare. That is its kinetic energy along the normal, less the binding that remains and the numerical drift of the total energy, of which a hot molecule, or one with atoms that weren't kicked, is charged only its rise's share. The binding comes from the slab and the fragment calculated apart, each neutral and as it stands. Kicks are tried until one that takes it off and one that doesn't lie within 6%. That assumes that a stronger kick never does less, which can fail where the atom runs into others or can take them with it. Where that seemed likely, a weaker kick was tried too.", "limits": "This is one site and one direction, and counts only the first flight. What leaves is taken to be neutral, and the electrons stay in their lowest state that was found. Their total spin is free to change, which a real flight may be too quick for, and would then cost more. There are no vibrations, which would spread the threshold, and no spin–orbit coupling, which would lower it for a heavy open-shell atom. It isn't the ion energy at which sputtering begins, since an ion passes on only part of its energy, and that has to be turned outwards.", "check_against_measurements": "Three thresholds in r²SCAN were checked against electron-beam damage. A threshold's largest part is the energy to free an atom, which was checked by 24 elements' cohesive energies, without zero-point or spin–orbit terms. In r²SCAN those are a mean of 0.36 eV (6%) off, and the differences between elements 0.51 eV (25%), of which 94% have the right sign. The three thresholds meet the marks that were set beforehand, but those differences miss theirs, of 20%, so a comparison between elemental solids is rough. Its bonds to other elements weren't checked.", "slab": "Cl₈H₁₆Si₅₆, over 118 Å². The slab was cut from the bulk crystal, with 7 atomic layers and an H-capped back. The lowest 2 layers and their H are held. Its lattice is r²SCAN+rVV10's, from our DFT code. Its free atoms were relaxed in r²SCAN in VASP, to a largest force of 0.03 eV/Å.", "threshold_in_r²SCAN": {"eV": 4.96, "between_eV": [4.852, 5.119], "found": "where the spare energy vanishes, by interpolation", "the_Cl_leaves_just_above_it_as": "Cl", "ratio_to_the_frozen_removal_energy": 1.22}, "the_kicked_atoms": {"about": "In r²SCAN, before the kick. Bonds are judged by distance, up to 1.25 times the covalent radii's sum, but none is counted between a compound's cations, and only one for an H on a non-metal. Bader's charges scatter by about 0.1 e between like atoms, and divide a bond between the host's own atoms unreliably.", "kicked_mass_Da": 35.5, "depth_of_the_Cl_under_the_highest_atom_Å": 0.0, "bonds_to_the_rest_Å": {"Cl–Si": [2.06]}, "Bader_charges_e": {"the_kicked_Cl": -0.73, "mean_of_the_atoms_that_hold_it": {"Si": 0.67}}, "the_slab's_gap_on_these_k_points_eV": 1.54}, "frozen_removal_energy": {"about": "The energy to take the kicked atoms far away with every atom frozen, theirs and the slab's, as single points on the r²SCAN structure. The slab and the free atoms are each neutral, and each the lowest that a few starting spins led to. The other methods start from r²SCAN's electronic states, and only rVV10 has long-range dispersion. Nothing relaxes, so it's more than a desorption energy.", "eV": {"r²SCAN": 4.06, "r²SCAN+rVV10": 4.19, "PBEsol": 4.33, "RPBE": 3.78, "HSE06": 4.06}, "the_methods": "agree that it costs energy", "spread_eV": 0.55, "spread_%_of_r²SCAN's": 13.5, "moments_in_r²SCAN_μB": {"free Cl": 1, "the slab that is left": 1.0}}, "trials_in_r²SCAN": [{"kick_eV": 4.852, "outcome": "Cl comes clear, but would fall back", "after_fs": 139, "steps_calculated": 43, "highest_rise_Å": 2.76, "kinetic_energy_along_the_normal_eV": 0.19, "binding_that_remains_eV": 0.3, "spare_eV": -0.15, "gained_by_changes_of_spin_state_eV": 0.03, "drift_of_the_total_energy_%_of_the_kick": 0.7}, {"kick_eV": 5.119, "outcome": "Cl leaves", "after_fs": 107, "steps_calculated": 38, "highest_rise_Å": 2.71, "kinetic_energy_along_the_normal_eV": 0.47, "binding_that_remains_eV": 0.23, "spare_eV": 0.21, "gained_by_changes_of_spin_state_eV": 0.01, "drift_of_the_total_energy_%_of_the_kick": 0.6}, {"kick_eV": 6.609, "outcome": "Cl leaves", "after_fs": 70, "steps_calculated": 34, "highest_rise_Å": 2.72, "kinetic_energy_along_the_normal_eV": 1.87, "binding_that_remains_eV": 0.21, "spare_eV": 1.62, "gained_by_changes_of_spin_state_eV": 0.03, "drift_of_the_total_energy_%_of_the_kick": 0.6}], "the_slowest_flight_that_left": {"about": "In r²SCAN, after the kick of 5.119 eV. The rise, the kinetic energy and the pull are along the normal, for the centre of mass of the kicked atoms with any ligands that hung on them, less any that have broken away. Their moment is that within the PAW spheres, which hold only part of it.", "columns": ["fs", "rise_Å", "kinetic_energy_eV", "the_cell's_potential_energy_eV", "pull_back_eV_per_Å", "moment_μB"], "rows": [[12.07, 0.54, 3.1, 1.25, 2.61, 0.0], [25.04, 1.02, 1.97, 2.45, 2.08, 0.0], [44.82, 1.57, 1.01, 3.62, 1.42, 0.0], [67.36, 2.04, 0.63, 4.13, 0.48, 0.46], [95.19, 2.52, 0.5, 4.23, 0.16, 0.5]], "hardest_pull_eV_per_Å": 2.63, "at_a_rise_of_Å": 0.46, "as_Cl_comes_clear": {"angle_from_the_normal_deg": 28, "kinetic_energy_of_its_sideways_motion_eV": 0.13, "kinetic_energy_of_the_slab_eV": 0.32, "largest_move_of_an_atom_of_the_slab_Å": 0.28}}, "least_energy_of_a_particle_that_could_give_the_kick": {"about": "By the kinematics of one elastic head-on collision, from the r²SCAN threshold. They hold only for one direct hit from behind the atom, as by an electron that has crossed a thin foil, and aren't thresholds for a plasma's ions.", "an_ion_eV": {"He": 13.6, "Ne": 5.37, "Ar": 4.98, "Kr": 5.94, "Xe": 7.41}, "an_electron_keV": 74.7}, "tests_of_the_method": {"The frozen removal energy in r²SCAN on a Γ-centred 3×3 mesh": {"eV": 4.06, "difference_eV": 0.0, "difference_%": 0.0}}, "structure": {"about": "In Å, with atoms counted from 0.", "cell": [[10.872, 0.0, 0.0], [0.0, 10.872, 0.0], [0.0, 0.0, 24.9]], "symbols": ["Si", "Si", "Si", "Si", "Si", "Si", "Si", "Si", "Si", "Si", "Si", "Si", "Si", "Si", "Si", "Si", "Si", "Si", "Si", "Si", "Si", "Si", "Si", "Si", "Si", "Si", "Si", "Si", "Si", "Si", "Si", "Si", "Si", "Si", "Si", "Si", "Si", "Si", "Si", "Si", "Si", "Si", "Si", "Si", "Si", "Si", "Si", "Si", "Si", "Si", "Si", "Si", "Si", "Si", "Si", "Si", "H", "H", "H", "H", "H", "H", "H", "H", "H", "H", "H", "H", "H", "H", "H", "H", "Cl", "Cl", "Cl", "Cl", "Cl", "Cl", "Cl", "Cl"], "positions": [[5.436, 5.436, 2.927], [8.154, 8.154, 2.927], [5.436, 0.0, 2.927], [8.154, 2.718, 2.927], [0.0, 5.436, 2.927], [2.718, 8.154, 2.927], [0.0, 0.0, 2.927], [2.718, 2.718, 2.927], [9.513, 6.795, 4.286], [1.359, 9.513, 4.286], [9.513, 1.359, 4.286], [1.359, 4.077, 4.286], [4.077, 6.795, 4.286], [6.795, 9.513, 4.286], [4.077, 1.359, 4.286], [6.795, 4.077, 4.286], [8.175, 5.414, 5.643], [0.022, 8.132, 5.643], [8.132, 0.022, 5.643], [10.85, 2.74, 5.643], [2.696, 5.458, 5.643], [5.414, 8.175, 5.643], [2.74, 10.85, 5.643], [5.458, 2.696, 5.643], [1.359, 6.794, 7.078], [4.077, 9.513, 7.078], [1.359, 1.359, 6.923], [4.077, 4.077, 6.922], [6.794, 6.795, 6.923], [9.512, 9.513, 6.923], [6.795, 1.359, 7.078], [9.513, 4.077, 7.078], [0.0, 5.436, 8.475], [2.718, 8.153, 8.475], [0.0, 0.0, 8.245], [2.718, 2.718, 8.245], [5.436, 5.436, 8.244], [8.154, 8.154, 8.244], [5.436, 0.0, 8.475], [8.153, 2.718, 8.474], [4.143, 6.729, 9.726], [6.861, 9.447, 9.726], [4.011, 1.424, 9.725], [6.729, 4.142, 9.725], [9.447, 6.86, 9.725], [1.293, 9.578, 9.725], [9.579, 1.294, 9.726], [1.425, 4.011, 9.726], [3.222, 4.932, 10.939], [5.94, 7.65, 10.94], [2.215, 0.503, 10.938], [4.933, 3.221, 10.939], [7.651, 5.939, 10.938], [10.368, 8.657, 10.938], [8.658, 10.368, 10.939], [0.504, 2.214, 10.939], [4.63, 4.63, 2.004], [6.241, 6.241, 2.004], [7.348, 7.348, 2.004], [8.959, 8.959, 2.004], [4.632, 10.068, 2.0], [6.24, 0.804, 2.0], [7.35, 1.914, 2.0], [8.958, 3.522, 2.0], [0.804, 6.24, 2.0], [10.068, 4.632, 2.0], [3.522, 8.958, 2.0], [1.914, 7.35, 2.0], [0.805, 0.805, 2.004], [10.066, 10.066, 2.004], [1.913, 1.913, 2.004], [3.523, 3.523, 2.004], [2.724, 5.429, 12.874], [5.442, 8.145, 12.875], [2.713, 0.004, 12.873], [5.432, 2.723, 12.873], [8.149, 5.441, 12.872], [10.866, 8.158, 12.872], [8.159, 10.867, 12.873], [0.009, 2.711, 12.874]], "held_atoms": [0, 1, 2, 3, 4, 5, 6, 7, 8, 9, 10, 11, 12, 13, 14, 15, 56, 57, 58, 59, 60, 61, 62, 63, 64, 65, 66, 67, 68, 69, 70, 71], "kicked_atoms": [72], "direction_of_the_kick": [-0.353, 0.233, 0.906], "moves_of_over_0.2_Å_by_the_end_of_the_trial_at_5.119_eV": {"Si 36": [-0.13, 0.03, 0.16], "Si 40": [-0.09, 0.01, 0.18], "Si 48": [-0.05, 0.04, 0.2], "Si 51": [-0.08, 0.08, 0.26], "Cl 72": [-1.18, 0.65, 2.71]}}, "run_times": ["r²SCAN relaxation in VASP (80 atoms): 709 s on 32 vCPUs (AMD EPYC).", "single point in VASP (r²SCAN), 7 runs (79 to 80 atoms): 67 to 404 s each on 32 vCPUs (AMD EPYC).", "single points of a free atom or molecule in VASP, in several spin states (r²SCAN) (1 atoms): 31 s on 16 vCPUs (AMD EPYC).", "a leg of a r²SCAN trajectory in VASP, 4 runs (80 atoms): 2,705 to 3,450 s each on 32 vCPUs (AMD EPYC, Intel Xeon).", "single points in VASP (r²SCAN, r²SCAN+rVV10, PBEsol, RPBE), 2 runs (79 to 80 atoms): 222 to 283 s each on 32 vCPUs (AMD EPYC).", "single points of a free atom or molecule in VASP, in several spin states (r²SCAN, r²SCAN+rVV10, PBEsol, RPBE) (1 atoms): 41 s on 16 vCPUs (AMD EPYC).", "r²SCAN single point in VASP, with Bader's charges by critic2 (80 atoms): 101 s on 32 vCPUs (AMD EPYC).", "single points in VASP (r²SCAN, HSE06), 2 runs (79 to 80 atoms): 1,000 to 1,576 s each on 32 vCPUs (AMD EPYC).", "single points of a free atom or molecule in VASP, in several spin states (r²SCAN, HSE06) (1 atoms): 42 s on 16 vCPUs (Intel Xeon)."]}